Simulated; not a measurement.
{"formula": "La4Y5", "space_group": "I4/mmm", "property": "magnetic ground state among collinear orders", "method": {"name": "r²SCAN", "program": "dft", "known_error": "On metals with no moment on V to Ni or in an f shell in our tests, it told rightly whether a magnet has a net moment or is an antiferromagnet in 4 of 7, gave moments to 7 of 18 that have no magnetic order, and made weak magnets' moments several times too large. Its competing phases and elements may have used any of our builds. Put on one zero, their energies agreed within 0.13 meV per atom in nine of ten, but about one magnetic run in fifty ended in another state."}, "notes": ["The moments are spins alone, and a site's is that within a sphere whose radius is about 0.4 of its atom's shortest bond.", "A label such as Y1 counts that element's sites, in the structure's order.", "The polarisation is averaged over about 0.1 eV.", "r²SCAN can give a metal moments that are too large, or that the real one lacks, and can choose the wrong order."], "caution": "Some of these results are doubtful; see the notes after them.", "structure": {"cell": {"a": 11.035, "c": 5.288}, "sites": [["La", "8i", 0.3338, 0, 0], ["Y", "2a", 0, 0, 0], ["Y", "8h", 0.3326, 0.3326, 0]], "relaxed_in": "r²SCAN", "starting_structure": "a calculated one from the Alexandria database"}, "values": {"magnetic_order": "ferromagnetic", "kind_of_order_is_decided_in_this_method": true, "net_moment_μB_per_formula_unit": 1.98, "magnetisation_T": 0.072, "site_moments_μB": {"La": -0.07, "Y1": 0.56, "Y2": [0.6, -0.13]}, "spin_polarisation_at_fermi_level_percent": 33}, "ground_state": {"method": "r²SCAN", "program": "dft", "energy_above_hull_meV_per_atom": 39}, "notes_on_the_results": {"notes": ["By their coarse meshes of k-points, the list's energies can be several meV off.", "This is the lowest state found from 12 collinear starts. The list's distances and energies, per magnetic atom, are from rougher runs with fewer k-points, on the structure relaxed from parallel spins. With the two compared states relaxed and with the full k-points, the best other state lies 50 meV per magnetic atom higher. The atoms that count as magnetic here are 3/5 of the Y.", "In its magnetic order, a distortion strains the crystal by up to 1.3% and shifts atoms by up to 0.02 Å, which is averaged out in the structure that is given."]}}